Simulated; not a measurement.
{"formula": "Bi12SiO20", "space_group": "I23", "property": "the elastic constants, and the bulk, shear and Young's moduli", "method": {"name": "small strains, starting from the crystal as relaxed in BLYP", "program": "our DFT code", "run_in": "BLYP", "as_run": ["Our DFT code strained the relaxed crystal, in BLYP."], "in_general": "The cell is strained slightly along each independent direction, its atoms are relaxed, and the elastic constants are read from the stresses, in the ground state's own method and magnetic order. The moduli are Hill's means for a dense polycrystal at 0 K. They say how a perfect crystal gives at first, and nothing of when it yields or breaks. Our DFT code, VASP or ABINIT gives the forces and stresses, and our own scripts fit the constants to them. Outside our DFT code they also relax the atoms, and they correct VASP's stress for its cutoff."}, "notes": ["Our DFT code strained the relaxed crystal, in BLYP."], "caution": "Some of these results are doubtful; see the notes after them.", "structure": {"cell": {"a": 10.491}, "sites": [["Bi", "24f", 0.0179, 0.1788, 0.3162], ["Si", "2a", 0, 0, 0], ["O", "8c", 0.1963, 0.1963, 0.1963], ["O", "8c", 0.4077, 0.4077, 0.4077], ["O", "24f", 0.013, 0.3679, 0.7432]], "relaxed_in": "BLYP", "starting_structure": "a measured one from the Crystallography Open Database"}, "values": {"bulk_modulus_in_GPa": 38, "shear_modulus_in_GPa": 14, "Young's_modulus_in_GPa": 38}, "notes_on_the_results": {"notes": ["Elastic constants in GPa (atoms relaxed under strains of about 1%): C₁₁ = 77.8, C₁₂ = 17.8, C₄₄ = 8.3.", "A polycrystal, by Hill's mean: bulk modulus 37.8 GPa, shear modulus 14.3 GPa, Young's modulus 38.1 GPa, Poisson's ratio 0.33. The crystal is so anisotropic that the mean is only a rough guide, since Reuss's and Voigt's bounds put the shear modulus between 11.6 and 17.0 GPa."]}, "run_times": {"this_calculation": ["Our DFT code, BLYP relaxation in a fixed cell for the elastic constants, 3 runs (33 atoms, 32 k-points): from 17 s (1 step) to 2.9 min (16 steps) on 16 vCPUs (AMD EPYC), summing to 4.4 min."]}}